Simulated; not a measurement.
{"formula": "Na4Al3Si3O12Cl", "space_group": "P-43n", "property": "orbital make-up of the electronic states", "method": {"name": "r²SCAN, with Löwdin's projections of the states", "program": "our DFT code", "known_error": "In our tests on 61 crystals, our DFT code and VASP agreed within 0.05 eV on a centre and 1 point on a share nine times in ten, but another choice of orbitals often changes a share by 10 to 60% of itself, and typically moves a centre by 0.1 eV, or by 0.3 for an early metal's d and 0.7 for a metal's p."}, "notes": ["Our DFT code projects the states on free atoms' orbitals, made orthogonal by Löwdin's method, and our own script averages over energy, so counts and shares are approximate.", "A shell's centre is the mean energy of the middle 80% of its filled states, over all its element's atoms, and its marks are the means around their 10% and 90% points. Its count includes its share of the bonds, so a formally empty shell has one too.", "What a shell has below the lowest energy that is counted, as in the 2s bands of N, O and F, is left out, so its count can be short.", "Energies are from the valence-band top, and states are counted down to −12 eV. A shell may have gaps between its marks, so its centre is a mean and needn't be a level. Weight in a distant band can pull a mark far out, and the centre too.", "The shares of the highest filled and the lowest empty state are means over any states that are degenerate with them. Those within 0.3 eV can differ, since a flatter band nearby can outweigh that state.", "The remaining notes are on the crystal's structure and ground state.", "The gap in r²SCAN is typically 20 to 30% too narrow, by our tests."], "caution": "Some of these results are doubtful; see the notes after them.", "values": {"filled_shells": {"Al 3p": {"electrons_per_atom": 0.7, "centre_eV": -3.11, "lower_mark_eV": -5.1, "upper_mark_eV": -1.0}, "Si 3p": {"electrons_per_atom": 0.9, "centre_eV": -3.61, "lower_mark_eV": -4.8, "upper_mark_eV": -1.6}, "O 2p": {"electrons_per_atom": 5.2, "centre_eV": -2.02, "lower_mark_eV": -5.0, "upper_mark_eV": -0.3}, "Cl 3p": {"electrons_per_atom": 5.8, "centre_eV": -0.48, "lower_mark_eV": -0.6, "upper_mark_eV": -0.4}}, "shares_within_0.3_eV_of_the_valence_band_top_percent": {"O 2p": 96, "Cl 3p": 2, "the rest": 1}, "shares_within_0.3_eV_of_the_conduction_band_bottom_percent": {"O 2p": 1, "Al 3p": 1, "the rest": 97}, "shares_of_the_highest_filled_state_percent": {"O 2p": 98, "the rest": 1}, "shares_of_the_lowest_empty_state_percent": {"the rest": 100}}, "structure": {"cell": {"a": 8.867}, "sites": [["Na", "8e", 0.1771, 0.1771, 0.1771], ["Al", "6c", 0.25, 0.5, 0], ["Si", "6d", 0.25, 0, 0.5], ["O", "24i", 0.0641, 0.3612, 0.649], ["Cl", "2a", 0, 0, 0]], "relaxed_in": "r²SCAN", "starting_structure": "a measured one from the Crystallography Open Database"}, "ground_state": {"method": "r²SCAN", "program": "our DFT code", "energy_above_hull_meV_per_atom": 0, "magnetic_order": "none"}, "notes_on_the_results": {"notes": ["The rest of the states lies in shells that aren't named, such as most elements' outer s, or in no orbital, as between the atoms. At the conduction-band bottom it is so large that the named shells are a poor description. Most metals' empty p shells aren't projected on, so their neighbours' counts and shares take in part of that weight.", "The remaining notes are on the crystal's structure and ground state.", "Learned potentials relaxed some other structures of this formula and put them higher, and DFT didn't calculate them, so one may still be lower."]}, "run_times": {"this_property": ["Our DFT code, r²SCAN single point with density of states (46 atoms, 3×3×3 k-mesh, 7×7×7 k-mesh for the density of states): 59 s on 16 vCPUs (AMD EPYC)."]}}